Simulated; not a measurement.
{"formula": "CoS6F2", "space_group": "P-1", "property": "magnetic ground state among collinear orders", "method": {"name": "r²SCAN+rVV10", "program": "dft", "known_error": "On insulators without a U in our tests, it told rightly whether a magnet has a net moment or is an antiferromagnet in 124 of 135, missed measured ordered moments by 0.4 μB on average, and gave an order to 9 of 22 that really have none. Its competing phases and elements may have used one too. Put on one zero, their energies agreed within 0.13 meV per atom in nine of ten, but about one magnetic run in fifty ended in another state."}, "notes": ["The moments are spins alone, and a site's is that within a sphere whose radius is about 0.4 of its atom's shortest bond.", "Without a U, the gap in r²SCAN+rVV10 of a compound with moments on an open d shell can be several times too narrow."], "caution": "Some of these results are doubtful; see the notes after them.", "structure": {"cell": {"a": 3.601, "b": 6.89, "c": 6.711, "alpha": 76.96, "beta": 84.27, "gamma": 85}, "sites": [["Co", "1a", 0, 0, 0], ["S", "2i", -0.0569, 0.4287, 0.2415], ["S", "2i", 0.1494, 0.6975, 0.2652], ["S", "2i", 0.1692, 0.2311, 0.4815], ["F", "2i", 0.4511, 0.9333, 0.8449]], "relaxed_in": "r²SCAN+rVV10", "starting_structure": "a calculated one from the Alexandria database"}, "values": {"magnetic_order": "antiferromagnetic", "kind_of_order_is_decided_in_this_method": true, "net_moment_μB_per_formula_unit": 0.0, "site_moments_μB": {"Co": [2.45, -2.45], "F": [0.04, -0.04]}, "list_of_orders": [{"order": "the ground state's order (spins opposed in all of the Co–Co pairs at 3.60 Å, none at 6.71 Å and all at 6.89 Å)", "energy_meV_per_magnetic_atom": -7.1}, {"order": "spins opposed in all of the Co–Co pairs at 3.60 Å, all at 6.71 Å and none at 6.89 Å", "energy_meV_per_magnetic_atom": -7.0}, {"order": "spins opposed in all of the Co–Co pairs at 3.60 Å, all at 6.71 Å and all at 6.89 Å", "energy_meV_per_magnetic_atom": -6.7}, {"order": "spins opposed in all of the Co–Co pairs at 3.60 Å, none at 6.71 Å and none at 6.89 Å", "energy_meV_per_magnetic_atom": -6.6}, {"order": "parallel spins", "energy_meV_per_magnetic_atom": 0}]}, "ground_state": {"method": "r²SCAN+rVV10", "program": "dft", "energy_above_hull_meV_per_atom": 199}, "notes_on_the_results": {"notes": ["By their coarse meshes of k-points, the list's energies can be several meV off.", "Spins are opposed in all of the Co–Co pairs at 3.60 Å. The spins form alternating (110) layers, 3.2 Å apart.", "This is the lowest state found from 14 collinear starts. The list's distances and energies, per Co, are from rougher runs with fewer k-points, on the structure relaxed from parallel spins. With the two compared states relaxed and with the full k-points, this state lies 7.2 meV per Co below parallel spins. The list leaves out further states, from −3.7 up."]}}